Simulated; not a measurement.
{"formula": "ZrGe2", "space_group": "Cmcm", "property": "optical response and colour of a metal", "method": {"name": "r²SCAN", "program": "dft", "known_error": "In our tests on 21 metals, its reflectance near 633 nm missed the measured one by 4 percentage points in the median, but by 19 to 28 in copper, TiN and AuAl₂, and in an earlier test by 38 in VN."}, "notes": ["The spectrum is that of independent particles, without local fields or spin–orbit coupling. The free electrons' damping isn't calculated, but taken as 0.1 eV. The transitions between bands are smeared by 0.1 eV, and their lifetimes, which would smooth peaks and dips, are left out.", "A reflectance is a flat surface's at normal incidence, and the colour is that of its mirror reflection in daylight. They and ε are means over polarisations. The film is free-standing and has that mean ε, and the sunlight is AM1.5G. The sphere is far smaller than the wavelength, and a value for a range is a mean over photon energy.", "The lowest plasmon is taken as the first energy at which ε₁ rises through zero with an ε₂ under 2, or under 5 if that zero is sharp. The strongest peak of energy loss can lie far higher. Over 8 eV ε₁ often grazes zero, so the plasmon can be many eV wide, and another zero could have counted. Its energy hasn't been tested against measurement."], "values": {"unscreened_plasma_energy_of_free_electrons_eV": 3.52, "least_unscreened_plasma_energy_over_polarisations_eV": 2.14, "polarisation_of_plasmon_and_onset": "along c", "lowest_plasmon_eV": 17.87, "interband_onset_eV": null, "reflectance_percent": {"450 nm": 54, "550 nm": 55, "633 nm": 57, "650 nm": 57}, "permittivity_at_633_nm": {"ε1": 7.0, "ε2": 28}, "interband_ε2": {"0.5 eV": 43, "0.75 eV": 38, "1 eV": 33, "1.25 eV": 31, "1.5 eV": 29, "2 eV": 27, "3 eV": 22, "5 eV": 14}, "colour_CIELAB": {"L*": 79, "a*": 1, "b*": 1, "C*": 2}, "sunlight_absorbed_by_an_opaque_piece_percent": 43, "daylight_through_a_10_nm_film_percent": 17, "width_of_hyperbolic_range_eV": 0.0, "absorption_of_a_small_sphere_in_water_um2_per_um3": {"400 to 700 nm": 10, "700 to 1350 nm": 3.6}, "mean_interband_ε2_from_800_to_2500_nm": 34}, "structure": {"cell": {"a": 3.815, "b": 15.235, "c": 3.77}, "sites": [["Zr", "4c", 0, 0.1062, 0.25], ["Ge", "4c", 0, 0.4425, 0.25], ["Ge", "4c", 0, 0.7496, 0.25]], "relaxed_in": "r²SCAN", "starting_structure": "a measured one from the Crystallography Open Database"}, "ground_state": {"method": "r²SCAN", "program": "dft", "energy_above_hull_meV_per_atom": 0, "magnetic_order": "none"}, "notes_on_the_results": {"notes": ["The free electrons' plasma energy is 3.52 eV (4.0 along a, 2.1 along b and 4.0 along c). The plasmon is given for light polarised along c, where the crystal conducts best. That polarisation's ε₁ first rises through zero at 0.65 eV, but with an ε₂ of 46 that is too damped to count as a plasmon. The lowest zero that is sharp, or has little loss, is the plasmon at 17.87 eV.", "For light polarised along c, the ε₂ of the transitions between bands is already over 1 at 0.3 eV, the lowest energy that is looked at, so no onset is given. A clear window, in which it stays under 1 just above the plasmon, is looked for only where the plasmon lies under 5 eV.", "At 633 nm, by axis, ε is −0.69 + 28i along a, 19 + 27i along b and 3.0 + 27i along c. Depending on the polarisation, it reflects 60% along a, 54% along b and 57% along c, a contrast of 6 points.", "The absorption of a small sphere of it in water has no strong, clear peak between 0.5 and 5 eV, but rises to 39 μm² per μm³ by 5 eV. The sphere's plasmon needs ε₁ near −3.5 and a small ε₂.", "From 0.3 eV, the lowest energy that is looked at, to 1.18 eV, ε₁ is negative for one polarisation and positive for another, and that is the widest of several such stretches. But to count as hyperbolic it has to be larger in size than ε₂ in both, and no such range is 0.05 eV wide. Within that stretch it comes nearest at 0.43 eV, where ε is −32 + 86i along a, 18 + 29i along b and −38 + 60i along c."]}, "run_times": {"this_property": ["r²SCAN single point with independent-particle optics (6 atoms, 512 k-points, 43 empty bands): 24 min on 4 vCPUs (Intel Xeon)."]}}